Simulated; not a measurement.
{"what": "The least recoil energy that knocks AlF off a surface, as in sputtering and in the ion step of plasma atomic layer etching", "surface": "bare α-Al₂O₃(0001), then modified (O replaced by 2 F: 1 in the cell, or 0.7 per nm²)", "kick": "It's given to the group AlF, led by its Al, along the outward normal. All its atoms get the same velocity, whereas a real collision usually hits one. Of a recoil of the Al alone, only 59% would be the motion of the group as a whole, so its threshold could be quite different.", "series": "Other records change the material, its ending, the modifier, its coverage, the kicked atoms or the angle.", "method": "Born–Oppenheimer molecular dynamics in plane-wave PAW DFT, with r²SCAN in VASP, a cutoff of 400 eV and no dipole correction. It has Γ alone, Gaussian smearing of 0.08 eV, whose free energy it follows, and the PAW files Al, F and O.", "search": "The kicked atoms are given one common velocity, and the rest start still, at 0 K. Velocity Verlet moves them on VASP's forces, with no thermostat and a time step that keeps each move under about 0.1 Å. As bonds stretch, the electrons are solved again from spin-polarised starts, and a lower state is taken. A trial near the threshold then goes back to about where that state became the lower. The energy that it still gains is added to the outward motion of the kicked atoms and their ligands. A trial ends once the leading atom has turned back, or has come clear, with whatever it carries, by 2.5 Å more than the covalent radii's sum and at least 4 Å, or by 0.8 Å less once it's over the whole slab and pulled by under 0.2 eV/Å. One that does neither in 1.6 ps or 700 steps, or that nears the slab's next image, counts as not leaving. One that is clear counts as leaving if it has energy to spare. That is its kinetic energy along the normal, less the binding that remains and the numerical drift of the total energy, of which a hot molecule, or one with atoms that weren't kicked, is charged only its rise's share. The binding comes from the slab and the fragment calculated apart, each neutral and as it stands. Kicks are tried until one that takes it off and one that doesn't lie within 6%. That assumes that a stronger kick never does less, which can fail where the atom runs into others or can take them with it. Where that seemed likely, a weaker kick was tried too.", "limits": "This is one site and one direction, and counts only the first flight. What leaves is taken to be neutral, and the electrons stay in their lowest state that was found. Their total spin is free to change, which a real flight may be too quick for, and would then cost more. There are no vibrations, which would spread the threshold, and no spin–orbit coupling, which would lower it for a heavy open-shell atom. It isn't the ion energy at which sputtering begins, since an ion passes on only part of its energy, and that has to be turned outwards.", "check_against_measurements": "Three thresholds in r²SCAN were checked against electron-beam damage. A threshold's largest part is the energy to free an atom, which was checked by 24 elements' cohesive energies, without zero-point or spin–orbit terms. In r²SCAN those are a mean of 0.36 eV (6%) off, and the differences between elements 0.51 eV (25%), of which 94% have the right sign. The three thresholds meet the marks that were set beforehand, and those differences miss theirs, of 20%. Neither check has a surface of this sort, so it's unchecked.", "slab": "Al₅₆F₂O₈₃, over 137 Å². The slab was cut from the bulk crystal, with 4 Al–O₃–Al layers, of which the lowest is held. Its back is bare and relaxed. The modified layer is the lowest, in r²SCAN+rVV10 in our DFT code, of those that learned potentials proposed after 5,320 trial structures. A plasma leaves a layer that is less ordered, and often thicker. Its lattice is r²SCAN+rVV10's, from our DFT code. Its free atoms were relaxed in r²SCAN in VASP, to a largest force of 0.02 eV/Å.", "threshold_in_r²SCAN": {"eV": 14.9, "between_eV": [14.54, 15.34], "found": "as the middle of those two kicks, to within 2.7%", "the_Al_leaves_just_above_it_as": "AlF", "ratio_to_the_frozen_removal_energy": 1.39}, "the_kicked_atoms": {"about": "In r²SCAN, before the kick. Bonds are judged by distance, up to 1.25 times the covalent radii's sum, but none is counted between a compound's cations, and only one for an H on a non-metal. Bader's charges scatter by about 0.1 e between like atoms.", "kicked_mass_Da": 46.0, "depth_of_the_Al_under_the_highest_atom_Å": 1.63, "bonds_to_the_rest_Å": {"Al–O": [1.72, 1.72], "Al–F": [1.85]}, "bonds_within_the_group_Å": {"Al–F": [1.65]}, "Bader_charges_e": {"the_kicked_Al": 2.49, "the_whole_group": 1.64, "mean_of_the_atoms_that_hold_it": {"F": -0.91, "O": -1.64}}, "the_slab's_gap_on_these_k_points_eV": 5.28}, "frozen_removal_energy": {"about": "The energy to take the kicked atoms far away with every atom frozen, theirs and the slab's, as single points on the r²SCAN structure. The slab and the free atoms are each neutral, and each the lowest that a few starting spins led to. The other methods start from r²SCAN's electronic states, and only rVV10 has long-range dispersion. Nothing relaxes, so it's more than a desorption energy.", "eV": {"r²SCAN": 10.74, "r²SCAN+rVV10": 10.93, "PBEsol": 10.63, "RPBE": 9.43, "HSE06": 10.45}, "the_methods": "agree that it costs energy", "spread_eV": 1.51, "spread_%_of_r²SCAN's": 14.0, "moments_in_r²SCAN_μB": {"free AlF": 0, "the slab that is left": 2.0}}, "trials_in_r²SCAN": [{"kick_eV": 14.54, "outcome": "the Al turned back", "after_fs": 116, "steps_calculated": 56, "highest_rise_of_the_group's_centre_Å": 2.65, "gained_by_changes_of_spin_state_eV": 0.06, "drift_of_the_total_energy_%_of_the_kick": 1.5}, {"kick_eV": 15.34, "outcome": "AlF leaves", "after_fs": 80, "steps_calculated": 49, "highest_rise_of_the_group's_centre_Å": 3.13, "kinetic_energy_along_the_normal_eV": 1.09, "binding_that_remains_eV": 0.13, "spare_eV": 0.83, "gained_by_changes_of_spin_state_eV": 0.06, "drift_of_the_total_energy_%_of_the_kick": 1.1}], "the_slowest_flight_that_left": {"about": "In r²SCAN, after the kick of 15.34 eV. The rise, the kinetic energy and the pull are along the normal, for the centre of mass of the kicked atoms with any ligands that hung on them, less any that have broken away. Their moment is that within the PAW spheres, which hold only part of it.", "columns": ["fs", "rise_Å", "kinetic_energy_eV", "the_cell's_potential_energy_eV", "pull_back_eV_per_Å", "moment_μB"], "rows": [[6.76, 0.53, 13.27, 1.99, 7.01, 0.0], [13.87, 1.02, 9.3, 5.37, 8.67, 0.0], [23.78, 1.55, 4.82, 9.26, 7.97, 0.0], [35.99, 2.03, 2.88, 11.2, 3.48, 0.35], [52.59, 2.52, 1.45, 12.32, 1.83, 0.23], [74.12, 3.0, 1.11, 12.54, 0.24, 0.06]], "hardest_pull_eV_per_Å": 8.67, "at_a_rise_of_Å": 1.02, "as_AlF_comes_clear": {"angle_from_the_normal_deg": 26, "kinetic_energy_of_its_sideways_motion_eV": 0.25, "kinetic_energy_of_its_rotation_and_vibration_eV": 0.03, "kinetic_energy_of_the_slab_eV": 1.47, "largest_move_of_an_atom_of_the_slab_Å": 0.51}}, "tests_of_the_method": {"The frozen removal energy in r²SCAN on a shifted 2×2 mesh": {"eV": 10.74, "difference_eV": 0.0, "difference_%": 0.0}}, "structure": {"about": "In Å, with atoms counted from 0.", "cell": [[12.576, 0.0, 0.0], [-6.288, 10.891, 0.0], [0.0, 0.0, 23.0]], "symbols": ["Al", "Al", "Al", "Al", "Al", "Al", "Al", "O", "O", "O", "O", "O", "O", "O", "O", "O", "O", "O", "O", "O", "O", "O", "O", "O", "O", "O", "O", "O", "Al", "Al", "Al", "Al", "Al", "Al", "Al", "Al", "Al", "Al", "Al", "Al", "Al", "Al", "O", "O", "O", "O", "O", "O", "O", "O", "O", "O", "O", "O", "O", "O", "O", "O", "O", "O", "O", "O", "O", "Al", "Al", "Al", "Al", "Al", "Al", "Al", "Al", "Al", "Al", "Al", "Al", "Al", "Al", "O", "O", "O", "O", "O", "O", "O", "O", "O", "O", "O", "O", "O", "O", "O", "O", "O", "O", "O", "O", "Al", "Al", "Al", "Al", "Al", "Al", "Al", "Al", "Al", "Al", "Al", "Al", "Al", "Al", "O", "O", "O", "O", "O", "O", "O", "O", "O", "O", "O", "O", "O", "O", "O", "O", "O", "O", "Al", "Al", "Al", "Al", "Al", "Al", "Al", "O", "O", "O", "F", "F"], "positions": [[0.001, 0.0, 2.0], [-0.897, 4.668, 2.0], [-1.796, 9.335, 2.0], [3.594, 3.112, 2.0], [2.696, 7.78, 2.0], [8.085, 1.556, 2.0], [7.187, 6.224, 2.0], [-3.37, 9.925, 2.137], [2.019, 3.702, 2.137], [1.121, 8.369, 2.137], [6.511, 2.146, 2.137], [5.612, 6.814, 2.137], [11.002, 0.59, 2.137], [-2.472, 5.258, 2.137], [3.871, 1.453, 2.137], [2.972, 6.121, 2.137], [2.074, 10.788, 2.137], [7.464, 4.565, 2.137], [6.565, 9.233, 2.137], [-0.621, 3.009, 2.137], [-1.519, 7.677, 2.137], [1.299, 1.069, 2.137], [0.401, 5.737, 2.137], [-0.498, 10.404, 2.137], [4.892, 4.181, 2.137], [3.994, 8.848, 2.137], [9.383, 2.625, 2.137], [-4.091, 7.293, 2.137], [0.899, 2.594, 3.002], [0.001, 7.261, 3.002], [5.39, 1.038, 3.002], [4.492, 5.705, 3.002], [3.594, 10.373, 3.002], [8.984, 4.149, 3.002], [-4.49, 8.817, 3.002], [2.698, 0.52, 3.278], [1.798, 5.183, 3.279], [0.897, 9.855, 3.279], [6.287, 3.632, 3.281], [5.392, 8.296, 3.275], [10.779, 2.077, 3.28], [-2.694, 6.741, 3.278], [0.607, 4.046, 4.283], [-0.286, 8.711, 4.282], [5.104, 2.482, 4.274], [4.203, 7.159, 4.275], [9.592, 0.931, 4.285], [8.695, 5.603, 4.281], [-4.773, 10.273, 4.275], [-0.217, 1.621, 4.281], [-1.114, 6.285, 4.284], [4.28, 0.06, 4.28], [3.374, 4.733, 4.282], [2.485, 9.394, 4.287], [7.869, 3.175, 4.283], [6.976, 7.846, 4.276], [2.299, 2.117, 4.281], [1.396, 6.78, 4.277], [6.796, 0.557, 4.284], [5.892, 5.231, 4.279], [4.994, 9.895, 4.288], [10.382, 3.672, 4.283], [-3.085, 8.342, 4.28], [0.009, 0.011, 5.168], [-0.901, 4.667, 5.181], [-1.79, 9.338, 5.18], [3.598, 3.11, 5.176], [2.692, 7.763, 5.147], [8.082, 1.559, 5.181], [7.185, 6.227, 5.173], [0.901, 2.601, 5.588], [-0.01, 7.255, 5.585], [5.388, 1.039, 5.586], [4.487, 5.691, 5.611], [3.592, 10.374, 5.579], [8.974, 4.152, 5.587], [-4.468, 8.818, 5.57], [-0.615, 3.217, 6.484], [-1.516, 7.883, 6.481], [3.878, 1.654, 6.48], [2.976, 6.349, 6.475], [8.38, 0.092, 6.492], [7.46, 4.78, 6.475], [6.593, 9.458, 6.445], [1.108, 0.978, 6.48], [0.217, 5.645, 6.489], [-0.681, 10.308, 6.482], [4.704, 4.058, 6.445], [3.822, 8.728, 6.497], [9.193, 2.529, 6.48], [8.289, 7.207, 6.48], [-3.193, 9.816, 6.477], [2.19, 3.593, 6.478], [6.683, 2.029, 6.484], [5.778, 6.725, 6.454], [11.171, 0.472, 6.486], [-2.305, 5.148, 6.482], [2.697, 0.523, 7.48], [1.822, 5.179, 7.498], [0.892, 9.853, 7.481], [6.26, 3.652, 7.482], [5.454, 8.33, 7.35], [10.772, 2.083, 7.483], [-2.712, 6.741, 7.48], [-0.004, 0.008, 7.757], [-0.898, 4.672, 7.76], [-1.804, 9.33, 7.762], [3.595, 3.134, 7.755], [2.65, 7.764, 7.695], [8.074, 1.567, 7.762], [7.138, 6.209, 7.76], [2.47, 2.009, 8.618], [1.585, 6.678, 8.629], [5.996, 5.134, 8.585], [5.148, 9.734, 8.578], [-2.032, 3.568, 8.624], [-2.935, 8.227, 8.625], [-4.78, 10.46, 8.617], [0.62, 4.253, 8.631], [-0.275, 8.907, 8.621], [5.106, 2.696, 8.631], [9.599, 1.14, 8.626], [8.676, 5.816, 8.623], [3.223, 4.665, 8.595], [2.321, 9.263, 8.62], [7.673, 3.092, 8.623], [6.734, 7.755, 8.595], [-0.404, 1.522, 8.632], [-1.306, 6.194, 8.63], [0.897, 2.595, 8.786], [0.0, 7.25, 8.794], [5.387, 1.038, 8.776], [4.501, 5.556, 9.327], [3.588, 10.372, 8.736], [8.969, 4.161, 8.788], [-4.516, 8.798, 8.778], [-2.196, 10.856, 8.627], [6.965, 0.441, 8.628], [1.291, 8.263, 6.466], [4.468, 5.828, 10.959], [4.19, 7.244, 8.63]], "held_atoms": [0, 1, 2, 3, 4, 5, 6, 7, 8, 9, 10, 11, 12, 13, 14, 15, 16, 17, 18, 19, 20, 21, 22, 23, 24, 25, 26, 27, 28, 29, 30, 31, 32, 33, 34], "kicked_atoms": [132, 139], "direction_of_the_kick": [0, 0, 1], "moves_of_over_0.2_Å_by_the_end_of_the_trial_at_15.34_eV": {"Al 66": [0.01, 0.0, 0.22], "Al 69": [-0.03, 0.02, 0.22], "O 87": [-0.03, 0.09, 0.37], "O 94": [-0.02, -0.05, 0.25], "Al 100": [0.04, -0.06, 0.19], "Al 107": [0.08, 0.1, 0.39], "Al 110": [-0.19, 0.01, 0.38], "O 113": [0.04, -0.26, 0.35], "O 123": [-0.01, 0.08, 0.5], "Al 132": [0.13, -0.62, 3.05], "F 139": [0.06, -0.5, 3.24], "F 140": [0.05, 0.31, 0.06]}}, "run_times": ["r²SCAN relaxation in VASP (141 atoms): 382 s on 32 vCPUs (Intel Xeon).", "single point in VASP (r²SCAN), 5 runs (139 to 141 atoms): 83 to 683 s each on 32 vCPUs (AMD EPYC, Intel Xeon).", "single points of a free atom or molecule in VASP, in several spin states (r²SCAN), 2 runs (2 atoms): 36 to 55 s each on 16 vCPUs (AMD EPYC, Intel Xeon).", "a leg of a r²SCAN trajectory in VASP, 4 runs (141 atoms): 2,300 to 4,615 s each on 32 vCPUs (AMD EPYC, Intel Xeon).", "single points in VASP (r²SCAN, r²SCAN+rVV10, PBEsol, RPBE), 2 runs (139 to 141 atoms): 294 to 357 s each on 32 vCPUs (Intel Xeon).", "single points of a free atom or molecule in VASP, in several spin states (r²SCAN, r²SCAN+rVV10, PBEsol, RPBE) (2 atoms): 53 s on 16 vCPUs (AMD EPYC).", "r²SCAN single point in VASP, with Bader's charges by critic2 (141 atoms): 137 s on 32 vCPUs (Intel Xeon).", "single points in VASP (r²SCAN, HSE06), 2 runs (139 to 141 atoms): 755 to 1,202 s each on 32 vCPUs (AMD EPYC).", "single points of a free atom or molecule in VASP, in several spin states (r²SCAN, HSE06) (2 atoms): 60 s on 16 vCPUs (AMD EPYC)."]}